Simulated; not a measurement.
{"kind": "a ferroelectric domain wall's energy and its barrier to moving", "material": "HfO₂", "phase": "the polar orthorhombic phase (Pca2₁), with its long axis a, its polar and spacer layers of oxygen stacked along b, and its polar axis c. Its non-polar parent is taken as the cubic fluorite", "condition": "a bulk crystal strained across its polar axis, by +3% along a and 0% along b, with c relaxed, as in a film", "wall": "180° wall on (010), with the tetragonal pattern reversed and the polar layers shifted by half a cell", "domains": "B is A under the operation (−a,−b,−c) about a cation's site of the cubic fluorite. The tetragonal pattern is the oxygen columns' alternating shift along a.", "route": "As the wall moves, each oxygen stays within its own tetrahedron of cations.", "method": "Plane-wave PAW DFT at 0 K, with no applied field and no zero-point energy, in our DFT code, whose builds are named with the runs below. The main method is r²SCAN+rVV10, on whose forces the structures were relaxed. The periodic cell has 132 sites and two walls, and is 55 Å long. Its first two vectors are the single domain's, and its third was free, under that domain's own stress, so that the energies are enthalpies. The two domains were joined at a plane and relaxed. After a first, narrower search, the learned potential PET-MAD relaxed 180 shaken or shifted copies of one wall, in 2 rounds that each began from the lowest form so far. DFT relaxed 2 forms, that of the first search included, each with the second wall made an image of the first, and the wall's energy is half of the cell's excess. A form was barred if it changed the middle of a domain, moved the wall, left over 11.5 Å with no polar row, had a monoclinic layer or reversed the polarisation more than once. The step is a climbing elastic band of 18 images, on which one wall moves by 5.02 Å to its next like place, everywhere at once. PET-MAD relaxed 12 starting paths, and DFT 2 of them, with steps that the potential proposed. For those starts and steps, a rough term for long-range electric fields was added to the potential. r²SCAN and PBEsol each relaxed the main method's form again, on its own relaxed crystal's lattice, and its band too if that form lasted. The values in LDA and HSE06 are single points on the main method's structures, stretched to each one's own lattice, which tend to agree better than separate relaxations would. Our DFT code's energies are on a 4×4×1 k-mesh through Γ, where the relaxations had it shifted, at a cutoff of 540 eV (510 in HSE06). Its search for lower electronic states was on for each of those points, which were closed shells, without spin. A real wall moves far more easily, by small nuclei and with the help of heat.", "numerical_checks": "In a few early wurtzites and PbTiO₃, VASP's wall energies and barriers on the same structures lay within 3% of these. In 19 walls a search three times as wide changed no energy by over 0.1%, and lowered no barrier by over 3.4 mJ/m² (7%). In short cells of 17 wurtzites and PbTiO₃ the RPA's wall energies lay 3 to 14% over r²SCAN's, and its barriers within 9%. In AgI, CuI and CuBr its energies were 25 to 290% higher, and its barriers up to 41%. In nine fluorites its energies lay within 3%, but for the Pbca wall's, which were about 10 mJ/m² (35 to 71%) lower, and its barriers were up to 54% higher. In longer cells GaN's values moved by under 1%, and the energy and barrier of PbTiO₃'s 90° wall by 1.5 and 11%.", "series": ["The 180° wall on (010), with the tetragonal pattern reversed and the polar layers shifted by half a cell, moving so that each oxygen stays within its own tetrahedron of cations, in bulk HfO₂ that is strained across its polar axis, changing the strain along a"], "lab_check": "No measured wall energy, barrier or binding energy was found for HfO₂ or ZrO₂, so these values are unchecked. Of the first twelve 180° walls calculated in Hf₀.₅Zr₀.₅O₂, the main method's lowest is the one that is locally Pbca, which is the one that has been imaged (PMC8814215). That is a weak test, since earlier calculations agree. A preprint's line scans find more La at two of HfO₂'s walls than in the domains (arXiv:2603.15041), and our mark, set beforehand, was that La paired with a vacancy binds by over 0.05 eV at more than half of the walls. It does so at four of the six that were calculated, one of them by only 0.07 eV, and the other two give no binding, since the vacancy hops. That too is weak, as it tests only a sign, and our rule for telling a hop was settled after those runs.", "doubts": ["A step of this wall has several routes, often within about a tenth of each other, which the methods rank differently. All follow the main method's here, so another's own barrier can be lower, the LDA's perhaps by a third."], "barrier_to_one_step_mJ_per_m2": {"r²SCAN+rVV10": 333.3, "r²SCAN": 299.5, "PBEsol": 304.0, "LDA": 356.6, "HSE06": 290.7}, "frame": "The wall lies in the xy plane, with the domain A above it and B below, and a step moves it upwards, so that B grows. From the non-polar parent, A's cations are shifted against its anions towards +x, and B's towards −x, and at a 90° wall both towards +z as well. A row is a line of atoms along x.", "in_r²SCAN+rVV10": {"single_domain": {"lattice_Å": {"a": 5.388, "b": 5.018, "c": 5.007}, "tensile_stress_GPa": {"a": 9.7, "b": 2.9, "c": 0.0}, "change_of_polarisation_as_the_wall_passes_by_Berry_phases_µC_per_cm2": 94.1}, "expansion_across_the_wall_pm": 6, "offset_of_A's_cation_lattice_from_B's_along_x_and_y_pm": [-24, 0], "form": "The wall has split in two. The polarisation reverses across one spacer layer, as in the antipolar phase (Pbca), and the extra layer lies within one domain, between polar layers of the same sign.", "rows_across_the_wall": {"columns": "element, height above the wall (Å), shift along x (Å) from the middle of its four cations in the cubic parent", "rows": ["O -8.7 0.554", "O -8.7 0.556", "O -6.2 -0.016", "O -6.2 -0.016", "O -3.7 0.592", "O -3.7 0.605", "O -1.2 0.015", "O -1.2 -0.017", "O 1.3 -0.577", "O 1.3 -0.540", "O 3.8 0.010", "O 3.8 0.001", "O 6.3 -0.243", "O 6.3 -0.053", "O 8.8 -0.443", "O 8.8 -0.477"]}, "bonds_and_charges": {"about": "An ion's neighbours are the counter-ions within 1.27 times the mean of its three shortest bonds.", "in_a_domain": {"Hf": {"ions_by_number_of_neighbours": {"7": 4}, "shortest_mean_longest_bond_Å": [2.031, 2.16, 2.314], "least_and_most_Bader_charge": [2.73, 2.73]}, "O": {"least_and_most_Bader_charge": [-1.37, -1.36]}}, "within_2.9_Å_of_the_wall": {"Hf": {"ions_by_number_of_neighbours": {"7": 6}, "shortest_mean_longest_bond_Å": [2.021, 2.161, 2.417], "least_and_most_Bader_charge": [2.73, 2.73]}, "O": {"least_and_most_Bader_charge": [-1.38, -1.36]}}, "the_same_at_the_top_of_the_step": {"Hf": {"ions_by_number_of_neighbours": {"6": 2, "7": 4}, "shortest_mean_longest_bond_Å": [2.009, 2.16, 2.579], "least_and_most_Bader_charge": [2.72, 2.74]}, "O": {"least_and_most_Bader_charge": [-1.38, -1.35]}}}, "step": {"wall's_area_in_the_cell_Å2": 27.0, "images'_energies_meV": [0, 57, 188, 296, 337, 357, 561, 559, 457, 378, 429, 403, 561, 476, 317, 216, 199, 148, 38, -2], "share_of_the_step's_dipole_by_formal_charges": [0.0, 0.0, -0.09, -0.11, 0.01, 0.08, 0.06, 0.06, 0.22, 0.39, 0.54, 0.73, 0.93, 0.96, 0.92, 0.89, 0.9, 0.93, 1.01, 1.0], "furthest_move": "O, by 1.77 Å", "order": "The cell's 2 moving rows go together."}}, "in_r²SCAN": {"lattice_Å": {"a": 5.404, "b": 5.03, "c": 5.028}, "tensile_stress_GPa": {"a": 8.7, "b": 2.6, "c": 0.0}, "change_of_polarisation_as_the_wall_passes_by_Berry_phases_µC_per_cm2": 87.3}, "in_PBEsol": {"lattice_Å": {"a": 5.385, "b": 5.018, "c": 5.003}, "tensile_stress_GPa": {"a": 9.2, "b": 2.8, "c": 0.0}, "change_of_polarisation_as_the_wall_passes_by_Berry_phases_µC_per_cm2": 95.0}, "band_edges": {"about": "On the k-mesh, with the potentials lined up in the middles of the domains.", "r²SCAN+rVV10": {"gap_of_a_single_domain_eV": 4.987, "gap_of_the_cell_with_walls_eV": 4.45, "shifts_of_its_valence_and_conduction_edges_eV": [0.31, -0.22]}, "HSE06": {"gap_of_a_single_domain_eV": 6.124, "gap_of_the_cell_with_walls_eV": 5.55, "shifts_of_its_valence_and_conduction_edges_eV": [0.32, -0.25]}}, "structure_in_r²SCAN+rVV10": {"about": "The atoms within 5.5 Å of the plane where the domains were joined, in Å.", "cell": [[5.007, 0.0, 0.0], [0.0, 5.388, 0.0], [-0.001, 0.002, 55.306]], "atoms": ["Hf 0.122 -0.187 -5.132", "Hf 2.626 2.881 -5.131", "O 1.948 1.998 -3.420", "O 4.452 0.696 -3.420", "O 1.961 4.692 -4.166", "O 4.465 3.390 -4.167", "Hf 0.088 2.502 -2.450", "Hf 2.591 0.191 -2.449", "O 1.333 1.288 -1.080", "O 3.837 1.406 -1.080", "O 1.301 4.110 -1.514", "O 3.805 3.972 -1.514", "Hf 0.046 -0.185 -0.145", "Hf 2.550 2.878 -0.145", "O 0.684 0.711 1.551", "O 3.188 1.984 1.551", "O 0.721 3.416 0.852", "O 3.224 4.666 0.852", "Hf -0.028 2.532 2.527", "Hf 2.475 0.162 2.526", "O 1.273 1.581 3.847", "O 3.777 1.113 3.847", "O 1.264 4.258 3.617", "O 3.768 3.824 3.618", "Hf 0.050 -0.076 4.957", "Hf 2.554 2.769 4.958"]}, "run_times": ["r²SCAN+rVV10 relaxation of the unit cell in our DFT code, with starts or steps proposed by the learned potential PET-MAD, and its Berry phases, 2 runs (12 atoms): 73 to 79 s each on 8 vCPUs (AMD EPYC).", "r²SCAN+rVV10 relaxations and elastic bands of a clean wall in our DFT code, with starts or steps proposed by the learned potential PET-MAD and a rough term for long-range fields (132 atoms): 18,943 s on 16 vCPUs (AMD EPYC).", "search for a wall's forms by the learned potential PET-MAD, with a rough term for long-range fields, 2 runs (132 atoms): 347 to 1,054 s each on 16 vCPUs (AMD EPYC, Intel Xeon).", "r²SCAN+rVV10 relaxation of a clean wall in our DFT code, with starts or steps proposed by the learned potential PET-MAD, 3 runs (132 atoms): 214 to 617 s each on 16 vCPUs (AMD EPYC, Intel Xeon).", "search for a wall's paths by the learned potential PET-MAD, with a rough term for long-range fields (132 atoms): 1,216 s on 16 vCPUs (Intel Xeon).", "r²SCAN+rVV10 elastic band of a clean wall in our DFT code, with starts or steps proposed by the learned potential PET-MAD and a rough term for long-range fields, 5 runs (132 atoms): 3,228 to 12,049 s each on 16 vCPUs (AMD EPYC, Intel Xeon).", "r²SCAN+rVV10 single points in our DFT code, with a search for lower electronic states (132 atoms): 1,182 s on 16 vCPUs (Intel Xeon).", "LDA relaxation of the unit cell in our DFT code, with starts or steps proposed by the learned potential PET-MAD, and its Berry phases, 2 runs (12 atoms): 55 to 171 s each on 8 vCPUs (AMD EPYC, Intel Xeon).", "LDA single points in our DFT code, with a search for lower electronic states (132 atoms): 321 s on 16 vCPUs (Intel Xeon).", "HSE06 relaxation of the unit cell in our DFT code, with starts or steps proposed by the learned potential PET-MAD, 2 runs (12 atoms): 63 to 135 s each on 8 vCPUs (AMD EPYC).", "HSE06 single points in our DFT code, with a search for lower electronic states (132 atoms): 179 s on one H100.", "r²SCAN relaxation of the unit cell in our DFT code, with starts or steps proposed by the learned potential PET-MAD, and its Berry phases, 2 runs (12 atoms): 61 to 83 s each on 8 vCPUs (AMD EPYC).", "r²SCAN relaxations and elastic bands of a clean wall in our DFT code, with starts or steps proposed by the learned potential PET-MAD and a rough term for long-range fields (132 atoms): 20,556 s on 16 vCPUs (AMD EPYC).", "r²SCAN relaxation of a clean wall in our DFT code, with starts or steps proposed by the learned potential PET-MAD, 2 runs (132 atoms): 226 to 329 s each on 16 vCPUs (Intel Xeon).", "r²SCAN elastic band of a clean wall in our DFT code, with starts or steps proposed by the learned potential PET-MAD and a rough term for long-range fields, 2 runs (132 atoms): 3,933 to 6,412 s each on 16 vCPUs (Intel Xeon 6975P-C).", "r²SCAN single points in our DFT code, with a search for lower electronic states (132 atoms): 1,699 s on 16 vCPUs (AMD EPYC 9755).", "PBEsol relaxation of the unit cell in our DFT code, with starts or steps proposed by the learned potential PET-MAD, and its Berry phases, 2 runs (12 atoms): 63 to 91 s each on 8 vCPUs (AMD EPYC).", "PBEsol relaxations and elastic bands of a clean wall in our DFT code, with starts or steps proposed by the learned potential PET-MAD and a rough term for long-range fields (132 atoms): 11,930 s on 16 vCPUs (AMD EPYC).", "PBEsol relaxation of a clean wall in our DFT code, with starts or steps proposed by the learned potential PET-MAD, 2 runs (132 atoms): 236 to 295 s each on 16 vCPUs (Intel Xeon).", "PBEsol elastic band of a clean wall in our DFT code, with starts or steps proposed by the learned potential PET-MAD and a rough term for long-range fields, 2 runs (132 atoms): 3,307 to 4,905 s each on 16 vCPUs (AMD EPYC 9755, Intel Xeon 6975P-C).", "PBEsol single points in our DFT code, with a search for lower electronic states (132 atoms): 383 s on 16 vCPUs (AMD EPYC 9755)."]}